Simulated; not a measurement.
{"formula": "K2Ca2Si2O7", "space_group": "P-31m", "property": "Bader charges", "method": {"name": "r²SCAN, with Bader's analysis of the density", "program": "our DFT code", "known_error": "In our tests on over 100 crystals, our DFT code's and VASP's mean charges of an element differed by 0.01 e in the median, and by about 0.3 e at most, in perchlorates, where our DFT code's match a calculation with all the electrons."}, "notes": ["Sites are numbered by element in the order of the structure's list, and are given only where an element's atoms differ by 0.05 e or more.", "A Bader charge is not an oxidation state: in a salt it's usually smaller, and in an alloy it also counts how the atoms share the space.", "Our own script averages the atoms' charges, and gives any maximum of the density on a bond between two like atoms of a non-metal or metalloid to those atoms.", "The remaining notes are on the crystal's structure and ground state.", "The gap in r²SCAN is typically 20 to 30% too narrow, by our tests."], "values": {"mean_charges_e": {"K": 0.85, "Ca": 1.6, "Si": 3.3, "O": -1.64}, "charges_of_unlike_sites_e": {"O1": -1.72, "O2": -1.63}, "mean_basin_volumes_Å3": {"K": 17.5, "Ca": 11.5, "Si": 2.9, "O": 15.8}}, "structure": {"cell": {"a": 5.41, "c": 6.893}, "sites": [["K", "2c", "1/3", "2/3", 0], ["Ca", "2d", "1/3", "2/3", 0.5], ["Si", "2e", 0, 0, 0.2426], ["O", "1a", 0, 0, 0], ["O", "6k", 0.2915, 0, 0.3027]], "relaxed_in": "r²SCAN", "starting_structure": "a calculated one, made by putting other elements into a structure from the Materials Project or the Crystallography Open Database and relaxing it with the learned potential PET-OMat"}, "ground_state": {"method": "r²SCAN", "program": "our DFT code", "energy_above_hull_meV_per_atom": 11, "magnetic_order": "none"}, "run_times": {"this_property": ["Our DFT code, r²SCAN single point with Bader charges (13 atoms, 294 k-points): 30 s on 4 vCPUs (Intel Xeon)."]}}